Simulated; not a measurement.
{"material": "LaNiP", "space_group": "P6_3/mmc (194)", "method": "Plane-wave PAW DFT in our DFT code, on a perfect, fully ordered crystal, which may really be disordered, or stable only at another pressure or temperature. The main method, r²SCAN, relaxed it at 0 K within its space group, and searched its primitive cell for a lower electronic or magnetic state. Its Fermi surface is in r²SCAN, PBEsol, LAK (the meta-GGA of Lebeda, Aschebrock and Kümmel), HSE06 and r²SCAN with spin–orbit coupling, all from that structure and any moments, with no further search. Spin–orbit coupling is left out unless it's named. The interpolated bands were cut into sheets at a row of energies, for a thermal mean at 295 K, and Chambers's formula was summed over the electrons' semiclassical orbits on them, without magnetic breakdown. Except in any section on phonons, the scattering isn't calculated. Every state is assumed to have either the same mean free path λ or the same relaxation time, whose size then cancels from the weak-field Hall coefficient. In r²SCAN, PBEsol and r²SCAN with spin–orbit coupling the sheets are the program's coarser ones, since the run with the usual ones failed. The Hall tensors for assumed scattering in r²SCAN, PBEsol and r²SCAN with spin–orbit coupling, at 295 K, and any bands' parts of them, come instead from further runs, in which our own code summed the weak-field limit of Chambers's formula over the sheets' triangles, with no orbits. Those sheets were cut at the usual accuracy.", "definitions": "The Hall tensor R is that of E = (R B) × J, and is negative for electrons. Its mean is a third of its trace. The Hall density is 1/|eR|, from that mean, and counts the carriers only for a single round pocket. ρλ is the resistivity times an equal path, and its mean is that of the mean conductivity. The Hall mobility is the size of the mean R over the mean resistivity, so in an anisotropic metal it mixes directions. It's left out where the anisotropy is extreme, or puts it above the mobility for every choice of axes. The ballistic conductance is per area of the named plane. x lies along a, y in the plane of a and b, and z at right angles to both.", "tests": "Our tests, as shares of a Hall tensor's largest component (or of 0.5e-10 m³/C, if that is more), for assumed scattering: in the main method, finer meshes and sheets moved about 4,000 metals' tensors at 0 K by a median 0.3%, about one in 100 by over 10%, and the worst by 56%. Our own sum over the triangles stands in for the orbits where the usual sheets failed, where ρλ differs over tenfold between directions, or where the tensors at 0 and 295 K lie very far apart. In PBEsol, VASP with BoltzTraP2 repeated 131 cells of up to 8 atoms within a median 2.5% for equal paths and 5% for equal times, though a tenth were over about 20% off, and the worst 73%. The finer settings moved the mean transverse magnetoresistance at 100 T nm by a median 0.3% of itself and up to 20%, where it's over 0.001%. HSE06's k-mesh is twice as coarse as the others', and neither it nor the phonons' meshes were tested.", "lab_check": "Our Hall coefficients missed their lab check, which was fixed beforehand for equal paths. In 15 nonmagnetic compounds at room temperature, two of them silicides and none an aluminide, the main method's differed from the measured ones by a median 59%, with one sign wrong, and 5 of 14 elements' signs were wrong too. For equal times the compounds' differed by 57%, with no sign wrong. With the phonons' own scattering they differed by 39%, with no sign wrong, in the 14 that gave a value. Most of the measurements are of films or were read off figures, and three doubtful ones were left out. Other studies of three of our worst misses, which we looked for only afterwards, differ from those used by up to tenfold and lie nearer to ours, so these figures may overstate our errors up to twofold.", "series": ["Crystals in P6_3/mmc with 4 Ni, 4 P and 2+2 X in the primitive cell: Hall coefficients"], "doubts": ["Some of these results are doubtful; see the notes after them."], "with_the_phonons'_scattering": "Its phonons weren't calculated, so its stability is unchecked too.", "Hall_coefficient_at_295_K_for_assumed_scattering_1e-10_m3_C": {"r²SCAN": {"equal_mean_free_paths": {"field along a": 0.601, "field along c": 0.052, "mean": 0.418}, "equal_relaxation_times": {"field along a": 7.56, "field along c": 9.77, "mean": 8.3}}, "PBEsol": {"equal_mean_free_paths": {"field along a": 1.43, "field along c": 0.038, "mean": 0.966}, "equal_relaxation_times": {"field along a": 8.46, "field along c": 8.68, "mean": 8.53}}, "LAK": {"equal_mean_free_paths": {"field along a": -0.923, "field along c": 0.328, "mean": -0.506}, "equal_relaxation_times": {"field along a": 5.86, "field along c": 10.2, "mean": 7.31}}, "HSE06": {"equal_mean_free_paths": {"field along a": -6.91, "field along c": 1.58, "mean": -4.08}, "equal_relaxation_times": {"field along a": 11.1, "field along c": 24.1, "mean": 15.5}}, "r²SCAN with spin–orbit coupling": {"equal_mean_free_paths": {"field along a": 1.74, "field along c": -0.234, "mean": 1.08}, "equal_relaxation_times": {"field along a": 8.78, "field along c": 10.4, "mean": 9.33}}}, "its_mean_for_equal_paths": {"sign": "The methods disagree on its sign.", "range_across_methods_1e-10_m3_C": 5.16, "as_percent_of_their_mean_size": 370.0, "equal_times_give_the_opposite_sign_in": ["LAK", "HSE06"]}, "from_that_mean": {"r²SCAN": {"sign": "as of holes", "Hall_density_1e22_per_cm3": 14.9, "Hall_density_per_atom": 2.86, "Hall_mobility_for_each_nm_of_path_cm2_V_s": 0.156}, "PBEsol": {"sign": "as of holes", "Hall_density_1e22_per_cm3": 6.46, "Hall_density_per_atom": 1.24, "Hall_mobility_for_each_nm_of_path_cm2_V_s": 0.382}, "r²SCAN with spin–orbit coupling": {"sign": "as of holes", "Hall_density_1e22_per_cm3": 5.76, "Hall_density_per_atom": 1.11, "Hall_mobility_for_each_nm_of_path_cm2_V_s": 0.398}}, "by_band_in_r²SCAN_for_equal_paths": {"about": "The bands near the Fermi level, upwards in energy, but for those with next to no part. Two that a screw axis sticks together on a face of the zone count as one.", "bands": [{"percent_of_the_conductivity": 0.2, "part_of_the_mean_Hall_coefficient_1e-10_m3_C": 0.232}, {"percent_of_the_conductivity": 8.2, "part_of_the_mean_Hall_coefficient_1e-10_m3_C": 3.43}, {"percent_of_the_conductivity": 16.2, "part_of_the_mean_Hall_coefficient_1e-10_m3_C": 1.51}, {"percent_of_the_conductivity": 22.7, "part_of_the_mean_Hall_coefficient_1e-10_m3_C": 1.02}, {"percent_of_the_conductivity": 52.6, "part_of_the_mean_Hall_coefficient_1e-10_m3_C": -5.77}]}, "magnetoresistance": {"about": "The rise of the resistivity in a field, in % and to no finer than 0.001, for equal paths. It depends only on the field times the path. A mean is over fields and currents along x, y and z. These values have no lab check.", "transverse_mean": {"r²SCAN": {"100 T nm": 1.4, "1000 T nm": 47.0}, "PBEsol": {"100 T nm": 1.6, "1000 T nm": 49.0}, "LAK": {"100 T nm": 1.3, "1000 T nm": 43.0}, "HSE06": {"100 T nm": 1.6, "1000 T nm": 41.0}, "r²SCAN with spin–orbit coupling": {"100 T nm": 2.9, "1000 T nm": 94.0}}, "longitudinal_mean": {"r²SCAN": {"100 T nm": 0.21, "1000 T nm": 3.0}, "PBEsol": {"100 T nm": 0.32, "1000 T nm": 4.2}, "LAK": {"100 T nm": 0.16, "1000 T nm": 2.4}, "HSE06": {"100 T nm": 0.075, "1000 T nm": 1.4}, "r²SCAN with spin–orbit coupling": {"100 T nm": 0.2, "1000 T nm": 3.8}}, "in_r²SCAN_at_100_T_nm": {"field along x": {"current along x": 0.081, "current along y": 0.21, "current along z": 3.2}, "field along y": {"current along x": 0.21, "current along y": 0.08, "current along z": 3.1}, "field along z": {"current along x": 0.9, "current along y": 0.9, "current along z": 0.48}}}, "Fermi_surface": {"r²SCAN": {"rho_lambda_1e-16_ohm_m2": {"along a": 20.4, "along c": 71.4, "mean": 26.8}, "mean_speed_1e5_m_s": 3.14, "ballistic_conductance_1e15_S_m2": {"(0001)": 0.152, "(10-10)": 0.331, "(11-20)": 0.331, "(10-11)": 0.325}}, "PBEsol": {"rho_lambda_1e-16_ohm_m2": {"along a": 19.2, "along c": 68.5, "mean": 25.3}, "mean_speed_1e5_m_s": 2.93, "ballistic_conductance_1e15_S_m2": {"(0001)": 0.156, "(10-10)": 0.349, "(11-20)": 0.352, "(10-11)": 0.344}}, "LAK": {"rho_lambda_1e-16_ohm_m2": {"along a": 20.9, "along c": 65.9, "mean": 27.1}, "mean_speed_1e5_m_s": 3.21, "ballistic_conductance_1e15_S_m2": {"(0001)": 0.16, "(10-10)": 0.325, "(11-20)": 0.325, "(10-11)": 0.319}}, "HSE06": {"rho_lambda_1e-16_ohm_m2": {"along a": 29.3, "along c": 64.5, "mean": 35.8}, "mean_speed_1e5_m_s": 4.21, "ballistic_conductance_1e15_S_m2": {"(0001)": 0.148, "(10-10)": 0.238, "(11-20)": 0.238, "(10-11)": 0.235}}, "r²SCAN with spin–orbit coupling": {"rho_lambda_1e-16_ohm_m2": {"along a": 20.2, "along c": 90.7, "mean": 27.2}, "mean_speed_1e5_m_s": 3.04, "ballistic_conductance_1e15_S_m2": {"(0001)": 0.127, "(10-10)": 0.331, "(11-20)": 0.33, "(10-11)": 0.325}}}, "at_0_K": {"Hall_coefficient_1e-10_m3_C": {"r²SCAN": {"equal_mean_free_paths": {"field along a": 1.43, "field along c": -0.412, "mean": 0.815}, "equal_relaxation_times": {"field along a": 7.63, "field along c": 9.58, "mean": 8.28}}}, "largest_change_of_a_component_with_finer_meshes_and_sheets_in_r²SCAN": {"equal_mean_free_paths": {"1e-10_m3_C": 0.005, "percent_of_the_largest_component": 0.3}, "equal_relaxation_times": {"1e-10_m3_C": 0.052, "percent_of_the_largest_component": 0.5}}}, "copper_calculated_likewise": {"Hall_coefficient_at_295_K_1e-10_m3_C": {"with_the_phonons'_scattering": {"r²SCAN": -0.399, "PBEsol": -0.389, "RPBE": -0.477}, "equal_mean_free_paths": {"r²SCAN": -0.357, "PBEsol": -0.358, "LAK": -0.35, "HSE06": -0.375}, "equal_relaxation_times": {"r²SCAN": -0.452, "PBEsol": -0.453, "LAK": -0.444, "HSE06": -0.472}}, "transverse_magnetoresistance_at_100_T_nm_percent": {"r²SCAN": 0.027, "PBEsol": 0.027, "LAK": 0.027, "HSE06": 0.028}}, "structure_in_r²SCAN": {"conventional_cell": {"lengths_A": [4.0105, 4.0105, 16.516], "angles_deg": [90.0, 90.0, 120.0]}, "primitive_vectors_A": [[4.0105, 0.0, 0.0], [-2.0052, 3.4732, 0.0], [0.0, 0.0, 16.516]], "fractional_sites": [["La", 0.0, 0.0, 0.0], ["La", 0.0, 0.0, 0.5], ["La", 0.0, 0.0, 0.25], ["La", 0.0, 0.0, 0.75], ["Ni", 0.3333, 0.6667, 0.1235], ["Ni", 0.6667, 0.3333, 0.6235], ["Ni", 0.6667, 0.3333, 0.8765], ["Ni", 0.3333, 0.6667, 0.3765], ["P", 0.3333, 0.6667, 0.6256], ["P", 0.6667, 0.3333, 0.1256], ["P", 0.6667, 0.3333, 0.3744], ["P", 0.3333, 0.6667, 0.8744]]}, "notes_on_the_results": {"doubts": ["In r²SCAN its bands' parts of the mean Hall coefficient for equal paths nearly cancel, so unequal scattering could change even its sign.", "In r²SCAN its ρλ differs 3.5-fold between directions, so a polycrystal's Hall coefficient can lie far from this mean."]}, "run_times": ["r²SCAN relaxation of the crystal, with a search for lower electronic states, in our DFT code (12 atoms): 119 s on 32 vCPUs (AMD EPYC).", "r²SCAN Fermi sheets at 295 K, with their orbits in a magnetic field, in our DFT code, in which at least one calculation stopped for want of memory: 314 s on 16 vCPUs (Intel Xeon).", "r²SCAN Fermi sheets at 295 K, with their orbits in a magnetic field, in our DFT code (12 atoms): 70 s on 16 vCPUs (AMD EPYC 9755).", "r²SCAN Fermi sheets at 0 K, with their orbits in a magnetic field, in our DFT code, 2 runs (12 atoms): 76 to 80 s each on 16 vCPUs (Intel Xeon).", "PBEsol Fermi sheets at 295 K, with their orbits in a magnetic field, in our DFT code, in which at least one calculation stopped for want of memory: 254 s on 16 vCPUs (Intel Xeon).", "PBEsol Fermi sheets at 295 K, with their orbits in a magnetic field, in our DFT code (12 atoms): 46 s on 16 vCPUs (Intel Xeon).", "LAK Fermi sheets at 295 K, with their orbits in a magnetic field, in our DFT code (12 atoms): 739 s on 16 vCPUs (Intel Xeon).", "HSE06 Fermi sheets at 295 K, with their orbits in a magnetic field, in our DFT code (12 atoms): 628 s on 16 vCPUs (Intel Xeon).", "r²SCAN with spin–orbit coupling Fermi sheets at 295 K, with their orbits in a magnetic field, in our DFT code, in which at least one calculation stopped for want of memory: 260 s on 16 vCPUs (Intel Xeon).", "r²SCAN with spin–orbit coupling Fermi sheets at 295 K, with their orbits in a magnetic field, in our DFT code (12 atoms): 172 s on 16 vCPUs (Intel Xeon).", "r²SCAN Fermi sheets at 295 K, for the sum over their triangles, in our DFT code (12 atoms): 400 s on 16 vCPUs (Intel Xeon).", "PBEsol Fermi sheets at 295 K, for the sum over their triangles, in our DFT code (12 atoms): 272 s on 16 vCPUs (Intel Xeon).", "r²SCAN with spin–orbit coupling Fermi sheets at 295 K, for the sum over their triangles, in our DFT code (12 atoms): 636 s on 16 vCPUs (Intel Xeon 6975P-C)."]}